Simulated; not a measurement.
{"formula": "Sc2ZnGa", "space_group": "Fm-3m", "property": "relaxed structure and formation energy", "method": {"name": "r²SCAN", "program": "dft", "known_error": "On alloys and other crystals with few anions or none in our tests, it missed measured formation enthalpies by 0.05 eV per atom and volumes by 1.5% on average. Its competing phases and elements may have used any of our builds. Put on one zero, their energies agreed within 0.13 meV per atom in nine of ten, but about one magnetic run in fifty ended in another state."}, "notes": ["A learned potential took the relaxation's first steps, and DFT finished it. No distortion of lower symmetry was looked for, except any that an order of spins or orbitals brings, so the crystal may be unstable against one.", "The hull is built from a list of measured and predicted phases of these elements, in the same method. Most of those were relaxed by a learned potential and then loosely by DFT, which in a few left the potential's cell as it was.", "In our tests the cohesive energies of 22 transition metals missed by 0.4 eV per atom on average, and a compound carries its elements' errors in proportion.", "The states at the Fermi level are averaged over about 0.1 eV.", "The formation energy is relative to hcp Sc (ferromagnetic in r²SCAN, unlike the real metal; the moments lower that metal by about 40 meV per Sc atom), hcp Zn and α-Ga.", "Our list of phases has no other structure of this formula, so none was compared.", "The relaxed crystal is itself among the listed phases, one from the Materials Project."], "values": {"formation_energy_eV_per_atom": -0.557, "energy_above_hull_meV_per_atom": 2, "cohesive_energy_eV_per_atom": 3.65, "band_gap_eV": 0.0, "states_at_fermi_level_per_eV_per_atom": 0.65, "unenhanced_sommerfeld_coefficient_mJ_per_K2_per_mol_of_atoms": 1.54, "density_g_per_cm3": 5.06, "volume_Å3_per_atom": 18.47, "magnetic_order": "none", "dimensions_of_bonding": 3, "is_polar": false, "nearest_neighbours_Å": {"Sc–Ga": 2.88, "Sc–Zn": 2.88}, "neighbours": {"Sc": "4 Zn at 2.88 Å, 4 Ga at 2.88 Å and 6 Sc at 3.33 Å", "Zn": "8 Sc at 2.88 Å and 6 Ga at 3.33 Å", "Ga": "8 Sc at 2.88 Å and 6 Zn at 3.33 Å"}, "lowest_mixture_of_other_formulas": [{"formula": "Sc3Zn2Ga", "space_group": "P-3m1", "share_of_atoms": 0.6, "formation_energy_eV_per_atom": -0.509, "structure_is_from": "Alexandria"}, {"formula": "Sc3Ga2", "space_group": "I4/mcm", "share_of_atoms": 0.25, "formation_energy_eV_per_atom": -0.643, "structure_is_from": "the Materials Project"}, {"formula": "ScZnGa", "space_group": "P6_3mc", "share_of_atoms": 0.15, "formation_energy_eV_per_atom": -0.617, "structure_is_from": "our own calculations"}], "energy_above_that_mixture_meV_per_atom": 2}, "structure": {"cell": {"a": 6.66}, "sites": [["Sc", "8c", 0.25, 0.25, 0.25], ["Zn", "4a", 0, 0, 0], ["Ga", "4b", 0.5, 0.5, 0.5]], "relaxed_in": "r²SCAN", "before_relaxation": {"source": "a calculated one from the Materials Project", "space_group": "Fm-3m", "cell": {"a": 6.667}, "sites": [["Sc", "8c", 0.25, 0.25, 0.25], ["Zn", "4a", 0, 0, 0], ["Ga", "4b", 0.5, 0.5, 0.5]]}}, "notes_on_the_results": {"notes": ["No lower state came from starting with parallel or opposed spins."]}, "run_times": {"relaxation_and_ground_state": ["The learned potential PET-MAD, first guess at the structure, which DFT may not use (4 atoms): 10 s on 4 vCPUs (AMD EPYC).", "r²SCAN single point, 11 runs: from 3 s (4 atoms, 5×5×5 k-mesh, spin-polarised) to 13 s (8 atoms, 216 k-points, spin-polarised, light settings) on 4 vCPUs (AMD EPYC), summing to 86 s.", "r²SCAN relaxation, 2 runs (4 atoms, 4 steps): 8 s (8×8×8 k-mesh) and 14 s (14×14×14 k-mesh) on 4 vCPUs (AMD EPYC).", "r²SCAN single point with band energies (4 atoms, 9×9×9 k-mesh, bands at 108 k-points): 7 s on 4 vCPUs (AMD EPYC).", "Together these used 8.3 vCPU-minutes."]}}